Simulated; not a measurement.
{"formula": "NdFeO3", "space_group": "Pnma", "property": "the paramagnet's gap, local moment and mass enhancement, from its frontier d bands alone", "method": {"name": "DMFT on the frontier bands, starting from the crystal as relaxed in r²SCAN+U (U = 2.5 eV on Fe)", "program": "w2dynamics 1.1.5; Quantum ESPRESSO 7.5; our DFT code; TRIQS 4.0.2", "settings": {"bands": "r2scan", "kelvin": 600}, "run_in": "r²SCAN+DMFT on the frontier bands at 600 K", "by_quantity": ["band gap: r²SCAN+DMFT on the frontier bands at 600 K, paramagnetic"], "in_general": "Dynamical mean-field theory, by quantum Monte Carlo without magnetic order, on only the r²SCAN d bands at the Fermi level, which must stand apart. U and J come from the constrained RPA, raised by 15% (PBEsol's by 30%) where only some d orbitals count. Only density–density terms are kept. Correlations between atoms, spin–orbit coupling and other bands, which may narrow a gap, are left out. Quantum ESPRESSO gives the bands, our DFT code U and J, w2dynamics the impurity's solution, and TRIQS the lattice sums. Our own scripts choose the bands, run the loop, fit the self-energy, and derive gaps, masses and γ.", "caveats": ["The gap is found from a self-energy that is continued from imaginary frequencies, so gaps that differ by under about 0.4 eV may differ only by noise.", "Whether and by how much the calculated U and J are raised was chosen here to suit measured gaps and heat capacities, perhaps including this crystal's.", "Our PAW files hold the 4f electrons of Nd in the core, as those of a trivalent ion, so its 4f moments and levels are left out unless a method treats that shell by name."]}, "values": {"paramagnet's_state_by_DMFT_on_the_frontier_bands_(insulator_semimetal_bad_metal_damped_metal_or_Fermi_liquid)": "insulator", "paramagnet's_gap_by_DMFT_on_the_frontier_bands_in_eV": 1.1, "gap_clear_of_the_other_bands_in_DMFT_on_the_frontier_bands": true, "mass_enhancement_by_DMFT_on_the_frontier_bands": null, "electronic_heat_capacity_coefficient_γ_by_DMFT_on_the_frontier_bands_per_formula_unit_in_mJ/(mol_K²)": null, "paramagnet's_lasting_local_moment_along_one_axis_by_DMFT_on_the_frontier_bands_in_μB": 1.0, "instantaneous_local_moment_along_one_axis_by_DMFT_on_the_frontier_bands_in_μB": 1.03}, "structure": {"cell": {"a": 5.62, "b": 7.786, "c": 5.458}, "sites": [["Nd", "4c", 0.0526, 0.25, 0.4872], ["Fe", "4a", 0, 0, 0], ["O", "4c", 0.4758, 0.25, 0.5879], ["O", "8d", 0.2065, 0.5468, 0.7064]], "relaxed_in": "r²SCAN+U (U = 2.5 eV on Fe)", "starting_structure": "a measured one from the Crystallography Open Database"}, "notes_on_the_results": {"notes": ["DMFT of the paramagnet at 600 K, by w2dynamics and TRIQS on Fe's d bands alone, which in Quantum ESPRESSO's r²SCAN (with PBEsol's pseudopotentials) without spin are 4.57 eV wide and hold 5 electrons in five orbitals on each Fe. The constrained RPA, by our DFT code, gives U = 3.7 and J = 0.46 eV. They aren't raised where all five orbitals count, so a like crystal in which fewer count is treated as more strongly correlated. Without spin, r²SCAN split the d orbitals of the high-spin salts Li₆MnCl₈, MnPS₃ and CoCl₂ about twice as far as PBEsol did. With five electrons that lowers the cost of moving one, and can give a false low spin. The 4f electrons of Nd are held in the core.", "The paramagnet is an insulator, with a gap of 1.1 eV, where the bands have none. That counts these bands alone. In r²SCAN the nearest others lie 1.7 eV below the Fermi level and 4.2 eV above it, which is outside the gap if it opens evenly about that level.", "The number of electrons on each Fe fluctuates by ±0.27. Electrons in each orbital, lowest level first: t₂g 1.59; t₂g 1.68; t₂g 1.71; eg 0.01; eg 0.01. The bands have 1.55, 1.61, 1.71, 0.07 and 0.07.", "Its moment is 1.03 μB at any instant, as a root mean square along one axis, and 0.99 μB of that lasts rather than being screened. The ground state has 3.9 μB, so its atoms were probably relaxed for another spin state than this one. The states peak at roughly −0.8 and +2.2 eV from the middle of the gap. The gap is found from a self-energy that is continued from imaginary frequencies, so gaps that differ by under about 0.4 eV may differ only by noise."], "on_the_method": {"caveats": ["The paramagnet is an insulator, with a gap of 1.1 eV, where the bands have none. That counts these bands alone."]}}, "run_times": {"this_calculation": ["Quantum ESPRESSO, r²SCAN ground state and orbital-projected bands (20 atoms): 11 min on 16 vCPUs (Intel Xeon)."]}}